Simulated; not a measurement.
{"formula": "ErCo12B6", "space_group": "R-3m", "property": "orbital make-up of the electronic states", "method": {"name": "r²SCAN, with Löwdin's projections of the states", "program": "our DFT code", "known_error": "In our tests on 61 crystals, our DFT code and VASP agreed within 0.05 eV on a centre and 1 point on a share nine times in ten, but another choice of orbitals often changes a share by 10 to 60% of itself, and typically moves a centre by 0.1 eV, or by 0.3 for an early metal's d and 0.7 for a metal's p."}, "notes": ["Our DFT code projects the states on free atoms' orbitals, made orthogonal by Löwdin's method, and our own script averages over energy, so counts and shares are approximate.", "A shell's centre is the mean energy of the middle 80% of its filled states, over all its element's atoms, and its marks are the means around their 10% and 90% points. Its count includes its share of the bonds, so a formally empty shell has one too.", "Energies are from the Fermi level, and states are counted down to −12 eV, or −17 for Er 5d and B 2p. A shell may have gaps between its marks, so its centre is a mean and needn't be a level. Weight in a distant band can pull a mark far out, and the centre too.", "Densities of states are of both spins, and are converged to about 5%, except beside narrow peaks and in dips. Those at the Fermi level are averaged over about 0.1 eV, so beside a steep edge they take in its tail.", "The rest of the states lies in shells that aren't named, such as most elements' outer s, or in no orbital, as between the atoms. Most metals' empty p shells aren't projected on, so their neighbours' counts and shares take in part of that weight.", "The d shell of Er is wide enough to take in part of the neighbours' states, so its weight in the filled states and at the Fermi level can be too high.", "The remaining notes are on the crystal's structure and ground state.", "Er is calculated as trivalent, with its 4f electrons held in the core, so their moment and levels are left out. Its PAW file is pslibrary's, regenerated with an added f projector that was set by agreement with VASP.", "r²SCAN puts the magnetic metals Cr, Fe and Co too low in energy beside many of their compounds, so one that has been made can seem unstable, most of all where that element is among its competing phases.", "r²SCAN can give a metal moments that are too large, or that the real one lacks, and can choose the wrong order."], "structure": {"cell": {"a": 9.327, "c": 7.341}, "sites": [["Er", "3a", 0, 0, 0], ["Co", "18g", 0.3677, 0, 0.5], ["Co", "18h", 0.0904, 0.9096, 0.3661], ["B", "18h", 0.1497, 0.8503, 0.6189]], "relaxed_in": "r²SCAN", "starting_structure": "a calculated one from the Materials Project"}, "values": {"filled_shells": {"Er 5d": {"electrons_per_atom": 2.0, "centre_eV": -3.06, "lower_mark_eV": -7.7, "upper_mark_eV": -0.7}, "Co 3d": {"electrons_per_atom": 7.8, "centre_eV": -2.34, "lower_mark_eV": -4.9, "upper_mark_eV": -0.5}, "B 2p": {"electrons_per_atom": 2.7, "centre_eV": -4.46, "lower_mark_eV": -6.9, "upper_mark_eV": -2.0}}, "states_at_the_fermi_level_per_eV_per_atom": 0.59, "mean_states_per_eV_per_atom_in_ranges_from_the_fermi_level": {"−1.5 to 0 eV": 1.19, "−0.3 to 0 eV": 0.81, "0 to 0.3 eV": 0.48, "0 to 1.5 eV": 0.6}, "shares_at_the_fermi_level_percent": {"Co 3d": 81, "B 2p": 9, "Er 5d": 2, "the rest": 8}, "states_at_the_fermi_level_per_eV_per_atom_of_its_element": {"Er 5d": 0.26, "Co 3d": 0.77, "B 2p": 0.16}}, "ground_state": {"method": "r²SCAN", "program": "our DFT code", "energy_above_hull_meV_per_atom": 29, "magnetic_order_without_4f_moments": "ferromagnetic"}, "notes_on_the_results": {"notes": ["Within 1.5 eV of the Fermi level the density of states, per eV and atom and averaged over about 0.1 eV, is highest (1.40) at −1.40 eV. Within 1.5 eV of the Fermi level it is lowest (0.41) at the upper end of that range."]}, "run_times": {"this_property": ["Our DFT code, r²SCAN single point with density of states (19 atoms, 7×7×7 k-mesh, 12×12×12 k-mesh for the density of states, spin-polarised): 83 s on 16 vCPUs (AMD EPYC)."]}}